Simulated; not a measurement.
{"material": "amorphous SiO₂/largely crystalline HfO₂ with an oxide layer of Zr, at 10.9×10¹⁴ cations/cm²", "family": "thinner and thicker dipole layers between amorphous silica and largely crystalline hafnia", "design": {"dopant": "Zr", "codopant": null, "share": 50, "cations": 12}, "added_cations_1e14_per_cm2": {"Zr": 10.88}, "method": "Learned potentials made this structure. NEP89 quenched the two films, and PET-MAD relaxed them, and then, with every mass set to 25 u, melted the middle of the stack at 5000 K, held it at 3200 K for 4.5 ps, cooled it to 1400 K in 9 ps and then to 100 K, and relaxed it. r²SCAN at 500 eV (PAW, Γ point, dipole correction) then relaxed it for up to 12 steps, towards 0.12 eV/Å. Atoms tagged 0 stayed where the potentials put them, and those tagged 2 moved as one body. The undoped stacks' and crystalline oxides' values were calculated beforehand in the DFT code, with the same PAW files. A threshold shift is the vacuum step of a blank, which is the same stack with a layer of HfO₂, less this stack's. The blank's layer has as many cations as this one. What HSE06 adds to the blank is taken from a blank with eight. No cell was tested for whether bonds still join the silica to the hafnia.", "check_against_measurements": "At this dose the method failed its check. With La, Al and Y, mean shifts from the blank were 0.37 V off, where predicting no shift gives 0.29, though the three came out in the measured order. From the stack with no layer, which wasn't the check's zero, they were 0.20 V off. The measured values were interpolated or scaled from other doses, and the other elements and quantities are unchecked at this one. No measured shift was compared for Zr.", "limits": "There is no silicon channel, gate metal or fixed charge, and the layer was put at the interface by hand. The potentials have no explicit long-range electrostatics. PET-MAD's energies favour large dipoles more than r²SCAN's do, so it probably exaggerates differences between layers. The slab's free faces can set its gap. The melt's height is fixed by an assumed volume for each oxide, which the added thickness mostly repeats.", "note": "This is one small glass. Its step scatters from glass to glass by 0.6 to 1.2 V, depending on the layer, so only the mean of many is a prediction. A state's shares are as the DFT code divides it among the atoms, and another division would give other shares.", "zero_of_the_shifts": "The blank only adds HfO₂ to HfO₂, which should shift nothing, yet its vacuum step lies 0.41 ± 0.05 V from that of the stack with no layer, for an unknown cause. So the zero of these shifts is unsure by about that much, and those from the blank were mostly more negative than the measured ones. This layer's mean shift is negative from the blank and positive from the stack with no layer, so the calculation doesn't show which way it moves a threshold.", "threshold_shift_of_all_cells_V": {"mean": -0.118, "standard_error": 0.066, "cells": 128, "mean_from_the_stack_with_no_layer": 0.292}, "r2SCAN": {"vacuum_step_hafnia_less_silica_eV": -1.309, "slab_gap_eV": 4.207, "highest_filled_state_shares": {"O": 0.94, "Si": 0.0, "Hf": 0.01, "Zr": 0.04}, "lowest_empty_state_shares": {"O": 0.37, "Si": 0.0, "Hf": 0.43, "Zr": 0.2}, "threshold_shift_V": 0.279, "largest_force_left_eV_per_angstrom": 0.395, "dopants": {"Zr": {"effective_coordination_number": 5.18, "oxygen_bond_angstrom": 2.07, "share_of_its_oxygens_on_Si": 0.35, "share_of_its_oxygens_on_Hf": 0.62}}, "Si_O_Si_bridges": 39, "oxygens_on_one_Si": 18, "O_O_bonds": 0}, "structure_from_the_learned_potentials": {"cell_angstrom": [10.5, 10.5, 31.0], "elements": "O Si O Si O O Si Si O Si O Si O O O O Si O O O O Si Si O O O Si O O O O O Si O O O O Si O O O O Si O O Si Si Si O O O Si O O Si O O O O O O Si Si O O O O O Si Si Si Si O Hf O O Hf O O O Hf Hf O O O Hf O Hf O Hf O O Hf O O O O Hf O O O O O Hf Hf O O Hf Hf O O Hf Hf O Hf O O Hf O O O O O O O O Hf O Hf O Hf O O O O O O Hf O O O Hf Hf Hf O Zr Zr Zr O O O Zr Zr O O O O O O Zr O Zr O O O Zr O O O Zr O Zr O O O Zr Zr O O O", "tags": "001110000111110001010111100110010101011101101011111100110110000000000011112222222112121111212222121111112121222222222121111222211122121211112111111111111111111111111111111111111111", "positions_angstrom": [[10.264, 2.8, 5.713], [2.263, 7.018, 7.257], [4.861, 9.063, 10.863], [7.731, 5.556, 14.837], [2.536, 8.026, 11.267], [3.798, 2.827, 8.502], [10.419, 5.594, 7.753], [8.931, 3.667, 6.222], [3.517, 6.931, 6.254], [7.507, 10.431, 12.363], [9.35, 7.11, 10.906], [3.959, 2.635, 10.101], [5.18, 3.523, 10.667], [0.319, 0.232, 11.264], [2.628, 7.058, 8.838], [5.298, 7.05, 8.078], [6.586, 6.3, 8.67], [0.196, 0.195, 13.932], [7.691, 7.498, 8.735], [6.797, 0.268, 10.959], [1.378, 5.684, 7.074], [0.12, 10.189, 15.517], [4.271, 9.11, 20.554], [9.4, 1.655, 9.77], [2.284, 3.485, 16.819], [4.754, 1.205, 6.561], [3.985, 2.627, 6.898], [8.807, 9.414, 12.319], [6.66, 9.28, 17.332], [5.816, 10.239, 8.531], [1.142, 0.468, 6.343], [7.47, 3.952, 15.024], [9.658, 3.0, 8.783], [4.426, 4.188, 15.355], [2.437, 2.69, 6.349], [9.584, 7.21, 18.004], [10.167, 6.987, 8.529], [5.377, 5.074, 11.111], [4.036, 5.873, 10.658], [4.88, 1.176, 14.913], [7.506, 3.908, 5.435], [1.533, 5.657, 10.919], [5.438, 10.398, 10.141], [3.308, 9.922, 7.653], [8.542, 1.199, 12.83], [5.055, 7.336, 6.491], [10.297, 0.15, 9.696], [9.107, 7.794, 9.472], [6.534, 5.71, 10.174], [4.332, 1.081, 10.339], [9.228, 9.425, 9.506], [3.795, 8.697, 12.072], [1.452, 8.335, 6.749], [1.031, 9.946, 8.75], [2.694, 6.702, 10.383], [2.584, 3.141, 10.858], [5.306, 8.948, 6.267], [0.358, 6.941, 13.887], [8.319, 5.763, 13.341], [5.923, 6.235, 5.625], [10.247, 4.506, 8.935], [1.723, 9.815, 7.328], [6.281, 4.722, 6.196], [6.855, 5.044, 7.686], [4.933, 3.802, 6.268], [8.547, 2.899, 7.604], [9.44, 5.187, 6.531], [0.447, 2.175, 8.198], [0.943, 2.064, 6.628], [4.836, 10.209, 7.226], [1.997, 4.323, 11.815], [9.853, 0.154, 12.561], [0.569, 1.526, 20.01], [9.41, 0.664, 21.127], [0.621, 6.417, 25.501], [0.616, 8.859, 25.563], [9.37, 2.471, 25.14], [2.366, 6.466, 23.543], [4.116, 6.416, 25.5], [2.368, 1.219, 23.559], [2.366, 7.712, 25.132], [1.726, 4.023, 14.773], [3.971, 9.053, 18.987], [9.367, 9.191, 23.75], [1.936, 3.282, 21.26], [5.869, 2.471, 25.14], [0.182, 3.484, 18.5], [5.803, 6.074, 21.246], [6.956, 1.769, 19.606], [2.359, 6.43, 21.315], [5.864, 6.47, 23.542], [9.426, 5.274, 19.857], [0.62, 5.054, 24.024], [2.367, 3.937, 23.743], [7.618, 8.859, 25.565], [0.618, 3.616, 25.559], [4.277, 2.093, 21.443], [9.367, 7.715, 25.133], [4.147, 7.594, 21.209], [9.04, 10.439, 19.118], [10.339, 3.519, 15.131], [4.48, 3.936, 18.132], [7.255, 5.288, 17.856], [9.4, 6.595, 21.412], [4.118, 10.306, 24.041], [1.044, 7.608, 20.474], [9.37, 6.467, 23.546], [9.418, 5.08, 17.808], [7.619, 10.307, 24.043], [5.869, 3.942, 23.746], [7.619, 1.174, 25.518], [2.368, 2.469, 25.141], [0.618, 10.306, 24.041], [9.371, 3.937, 23.741], [7.621, 5.053, 24.022], [0.621, 1.172, 25.517], [4.116, 8.857, 25.561], [0.076, 3.619, 20.495], [4.119, 1.171, 25.516], [1.779, 7.55, 17.472], [4.014, 5.116, 21.849], [1.601, 9.458, 15.53], [4.431, 6.761, 17.31], [5.869, 9.195, 23.753], [7.621, 3.616, 25.555], [5.868, 1.223, 23.559], [5.867, 7.713, 25.132], [0.622, 0.031, 21.955], [7.534, 0.562, 17.934], [7.687, 0.141, 21.991], [4.117, 5.053, 24.024], [2.367, 9.192, 23.75], [7.65, 5.677, 21.902], [9.369, 1.218, 23.56], [9.141, 8.384, 20.715], [7.616, 6.419, 25.496], [0.572, 5.364, 21.872], [3.729, 3.661, 20.174], [2.49, 2.214, 14.488], [2.933, 1.955, 19.284], [4.117, 3.614, 25.557], [6.479, 3.51, 18.457], [2.226, 1.234, 21.278], [2.768, 5.557, 17.389], [9.675, 8.966, 15.922], [4.16, 2.556, 16.388], [1.31, 1.705, 18.011], [6.29, 7.138, 17.664], [2.534, 5.934, 15.344], [0.577, 4.137, 12.61], [6.381, 6.419, 15.244], [8.728, 2.524, 15.498], [0.301, 7.192, 15.883], [5.672, 9.891, 20.699], [6.269, 7.081, 19.626], [5.809, 4.229, 20.282], [6.499, 9.869, 13.465], [2.626, 5.373, 19.559], [9.076, 2.601, 21.205], [4.519, 5.878, 14.185], [4.23, 9.301, 15.71], [2.919, 9.223, 17.348], [3.29, 10.057, 12.776], [10.458, 1.048, 16.395], [2.89, 0.852, 16.803], [2.989, 0.296, 14.551], [5.629, 5.199, 12.675], [2.95, 4.688, 13.073], [5.846, 1.819, 17.373], [10.007, 6.028, 12.419], [7.772, 0.695, 15.891], [6.039, 10.127, 15.351], [3.29, 10.029, 21.447], [8.935, 6.01, 15.868], [0.681, 5.435, 16.918], [10.394, 8.627, 19.085], [6.075, 1.19, 21.326], [4.28, 7.633, 13.18], [1.262, 10.045, 18.376], [8.325, 2.893, 17.478]]}, "structure_after_r2SCAN": {"cell_angstrom": [10.5, 10.5, 31.0], "elements": "O Si O Si O O Si Si O Si O Si O O O O Si O O O O Si Si O O O Si O O O O O Si O O O O Si O O O O Si O O Si Si Si O O O Si O O Si O O O O O O Si Si O O O O O Si Si Si Si O Hf O O Hf O O O Hf Hf O O O Hf O Hf O Hf O O Hf O O O O Hf O O O O O Hf Hf O O Hf Hf O O Hf Hf O Hf O O Hf O O O O O O O O Hf O Hf O Hf O O O O O O Hf O O O Hf Hf Hf O Zr Zr Zr O O O Zr Zr O O O O O O Zr O Zr O O O Zr O O O Zr O Zr O O O Zr Zr O O O", "tags": "001110000111110001010111100110010101011101101011111100110110000000000011112222222112121111212222121111112121222222222121111222211122121211112111111111111111111111111111111111111111", "positions_angstrom": [[10.264, 2.8, 5.713], [2.263, 7.018, 7.257], [4.909, 9.046, 10.844], [7.719, 5.522, 14.72], [2.582, 7.987, 11.272], [3.798, 2.827, 8.502], [10.419, 5.594, 7.753], [8.931, 3.667, 6.222], [3.517, 6.931, 6.254], [7.558, 10.454, 12.322], [9.36, 7.158, 10.896], [3.974, 2.604, 10.088], [5.216, 3.48, 10.616], [0.365, 0.286, 11.195], [2.628, 7.058, 8.838], [5.298, 7.05, 8.078], [6.586, 6.3, 8.67], [0.315, 0.242, 13.81], [7.691, 7.498, 8.735], [6.825, 0.297, 10.933], [1.378, 5.684, 7.074], [0.105, 10.214, 15.372], [4.54, 9.229, 20.322], [9.382, 1.668, 9.759], [2.337, 3.542, 16.697], [4.754, 1.205, 6.561], [3.985, 2.627, 6.898], [8.872, 9.461, 12.253], [6.533, 9.148, 17.19], [5.816, 10.239, 8.531], [1.142, 0.468, 6.343], [7.464, 3.925, 14.918], [9.658, 3.0, 8.783], [4.664, 4.133, 15.257], [2.437, 2.69, 6.349], [9.632, 7.282, 17.765], [10.167, 6.987, 8.529], [5.395, 5.026, 11.066], [4.048, 5.816, 10.614], [4.874, 1.2, 14.852], [7.506, 3.908, 5.435], [1.543, 5.625, 10.88], [5.46, 10.395, 10.136], [3.308, 9.922, 7.653], [8.583, 1.226, 12.816], [5.055, 7.336, 6.491], [10.294, 0.169, 9.654], [9.111, 7.815, 9.452], [6.555, 5.694, 10.162], [4.331, 1.051, 10.329], [9.223, 9.447, 9.464], [3.848, 8.678, 12.052], [1.452, 8.335, 6.749], [1.031, 9.946, 8.75], [2.715, 6.67, 10.374], [2.601, 3.097, 10.844], [5.306, 8.948, 6.267], [0.419, 6.746, 13.824], [8.286, 5.734, 13.215], [5.923, 6.235, 5.625], [10.247, 4.506, 8.935], [1.723, 9.815, 7.328], [6.281, 4.722, 6.196], [6.855, 5.044, 7.686], [4.933, 3.802, 6.268], [8.547, 2.899, 7.604], [9.44, 5.187, 6.531], [0.447, 2.175, 8.198], [0.943, 2.064, 6.628], [4.836, 10.209, 7.226], [1.982, 4.278, 11.773], [9.906, 0.214, 12.486], [0.67, 1.574, 19.823], [9.514, 0.827, 21.002], [0.746, 6.483, 25.268], [0.741, 8.924, 25.329], [9.496, 2.537, 24.907], [2.492, 6.532, 23.309], [4.241, 6.482, 25.266], [2.493, 1.284, 23.325], [2.492, 7.778, 24.898], [1.614, 4.087, 14.746], [3.532, 9.343, 19.107], [9.492, 9.257, 23.516], [2.042, 3.265, 21.127], [5.995, 2.536, 24.907], [0.278, 3.51, 18.28], [5.926, 6.178, 21.046], [7.005, 1.924, 19.614], [2.444, 6.591, 21.128], [5.989, 6.536, 23.308], [9.578, 5.33, 19.621], [0.745, 5.119, 23.791], [2.493, 4.002, 23.51], [7.744, 8.925, 25.331], [0.743, 3.681, 25.326], [4.412, 2.345, 21.265], [9.493, 7.78, 24.9], [4.308, 7.78, 21.051], [8.974, 10.505, 19.034], [10.254, 3.475, 15.078], [4.524, 4.074, 17.992], [7.307, 5.357, 17.753], [9.518, 6.614, 21.191], [4.243, 10.371, 23.807], [1.032, 7.705, 20.347], [9.496, 6.532, 23.312], [9.443, 5.044, 17.59], [7.744, 10.372, 23.81], [5.994, 4.007, 23.512], [7.744, 1.239, 25.284], [2.494, 2.534, 24.907], [0.743, 10.371, 23.808], [9.497, 4.003, 23.508], [7.746, 5.119, 23.789], [0.746, 1.237, 25.284], [4.241, 8.923, 25.328], [0.242, 3.703, 20.264], [4.244, 1.237, 25.283], [1.737, 7.544, 17.32], [4.087, 5.271, 21.622], [1.565, 9.442, 15.448], [4.321, 6.967, 17.301], [5.994, 9.261, 23.52], [7.747, 3.682, 25.322], [5.994, 1.288, 23.325], [5.992, 7.779, 24.898], [0.798, 0.083, 21.711], [7.224, 0.351, 18.136], [7.735, 0.194, 21.746], [4.243, 5.118, 23.79], [2.492, 9.257, 23.516], [7.767, 5.709, 21.677], [9.494, 1.283, 23.326], [9.074, 8.344, 20.5], [7.741, 6.484, 25.262], [0.737, 5.413, 21.656], [3.821, 3.796, 19.984], [2.445, 2.289, 14.429], [3.03, 2.019, 19.112], [4.242, 3.68, 25.323], [6.548, 3.559, 18.348], [2.409, 1.323, 21.052], [2.746, 5.639, 17.272], [9.576, 9.02, 15.597], [4.192, 2.61, 16.309], [1.323, 1.704, 17.832], [6.263, 7.1, 17.445], [2.718, 5.891, 15.254], [0.536, 4.06, 12.506], [6.382, 6.402, 15.173], [8.656, 2.466, 15.493], [0.224, 7.278, 15.759], [5.918, 10.01, 19.829], [6.284, 7.208, 19.429], [5.873, 4.398, 20.088], [6.56, 9.887, 13.422], [2.571, 5.428, 19.433], [9.25, 2.752, 21.036], [4.53, 5.827, 14.112], [4.194, 9.334, 15.611], [2.899, 9.194, 17.216], [3.337, 10.038, 12.754], [10.42, 1.061, 16.247], [2.891, 0.85, 16.685], [2.962, 0.374, 14.474], [5.643, 5.115, 12.625], [2.9, 4.68, 13.036], [5.823, 1.855, 17.416], [9.99, 5.951, 12.324], [7.644, 0.68, 16.076], [6.029, 10.142, 15.283], [4.152, 10.354, 21.537], [8.917, 6.034, 15.717], [0.7, 5.428, 16.595], [10.332, 8.69, 18.928], [6.013, 1.137, 21.161], [4.376, 7.616, 13.13], [1.146, 10.071, 18.132], [8.402, 3.143, 17.386]]}, "run_times": ["melt and quench of 2 cells with the learned potential PET-MAD, 64 runs (180 atoms): 3,702 to 5,894 s each on 4 vCPUs (AMD EPYC, Intel Xeon).", "r²SCAN relaxation, 128 runs (180 atoms): 91 to 1,520 s each on 16 vCPUs (AMD EPYC, Intel Xeon).", "HSE06 single point, 4 runs (180 atoms): 464 to 622 s each on 16 vCPUs (AMD EPYC)."]}